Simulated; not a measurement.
{"formula": "GaTe", "space_group": "C2/m", "property": "sound speeds, the Debye temperature, and rough estimates of the thermal conductivity", "method": {"name": "Christoffel's equation for sound, starting from the crystal as relaxed in OFR2", "program": "VASP 6.6.1", "in_general": "The elastic constants, from strained cells in the ground state's own method, give the speeds and the Debye temperature. Cahill's model gives the conductivity of a glass, and Slack's formula a rough one for the crystal, with no scattering calculated and the anharmonicity guessed from Poisson's ratio. In our test on 51 measured crystals, with r²SCAN's elastic constants, Slack's was typically off by a factor of 2.6, either way. The ground state's own program gives the stresses. Our own scripts fit the elastic constants to them, and apply the published formulas."}, "values": {"longitudinal_sound_speed_of_a_polycrystal_in_km/s": null, "shear_sound_speed_of_a_polycrystal_in_km/s": null, "Debye_mean_of_the_sound_speeds_in_km/s": null, "highest_sound_speed_in_any_direction_in_km/s": null, "lowest_sound_speed_in_any_direction_in_km/s": null, "acoustic_impedance_of_a_polycrystal_in_MRayl": null, "Debye_temperature_from_the_elastic_constants_in_K": null, "least_lattice_thermal_conductivity_at_300_K_by_Cahill's_model_in_W/(m_K)": null, "lattice_thermal_conductivity_at_300_K_by_Slack's_formula_in_W/(m_K)": null}, "structure": {"cell": {"a": 17.571, "b": 4.067, "c": 10.515, "beta": 105.35}, "sites": [["Ga", "4i", 0.0629, 0, 0.0827], ["Ga", "4i", 0.2604, 0, 0.6983], ["Ga", "4i", 0.3621, 0, 0.5826], ["Te", "4i", 0.0409, 0, 0.3256], ["Te", "4i", 0.3397, 0, 0.3244], ["Te", "4i", 0.3449, 0, 0.9479]], "relaxed_in": "OFR2", "starting_structure": "a measured one from the Crystallography Open Database"}, "notes_on_the_results": {"notes": ["Sound, from the elastic constants by VASP's OFR2: not settled. Two cells with opposite strains lie on average 1.09 meV per atom lower than they would if their stress were linear in the strain, so the stresses give no reliable elastic constants. That happens where the atoms are about to shift off their places, and any strain of that kind tips them."]}, "run_times": {"this_calculation": ["The learned potential PET-OMat, finite-difference Hessian to precondition DFT's relaxation, 9 runs (12 atoms): 8 to 10 s each on 4 vCPUs (Intel Xeon), summing to 82 s.", "VASP, OFR2 relaxation in a fixed cell for the elastic constants, 6 runs (12 atoms, 60 k-points): from 6.5 min (2 steps) to 13 min (3 steps) on 16 vCPUs, summing to 61 min.", "VASP, OFR2 relaxation in a fixed cell for the elastic constants, 3 runs (12 atoms, 60 k-points, 4 steps): 11 to 13 min each on 32 vCPUs (AMD EPYC), summing to 36 min.", "Together these used 35 vCPU-hours."]}}